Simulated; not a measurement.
{"formula": "NaSrAsO4", "space_group": "Pnma", "property": "spin–orbit splittings at the band edges", "method": {"name": "r²SCAN with spin–orbit coupling", "program": "dft", "known_error": "In our tests on 11 semiconductors with no atom heavier than tellurium, r²SCAN's split-off energies were typically 5% under the measured ones (in Carrier and Wei, arXiv:cond-mat/0403409), while its gaps are usually too narrow, and its spin splittings have had only one test against measurement (Sakano et al., arXiv:1205.3005)."}, "notes": ["The bands, and so the gap, were made self-consistent with spin–orbit coupling, with no atom moved.", "The crystal has an inversion, which with time reversal keeps every level twofold, so no band's spins are split.", "The remaining notes are on the crystal's structure and ground state.", "The gap in r²SCAN is typically 20 to 30% too narrow, by our tests."], "structure": {"cell": {"a": 11.94, "b": 6.987, "c": 5.26}, "sites": [["Na", "4a", 0, 0, 0], ["Sr", "4c", 0.219, 0.25, 0.477], ["As", "4c", 0.4095, 0.25, 0.9191], ["O", "4c", 0.0398, 0.25, 0.7061], ["O", "4c", 0.4073, 0.25, 0.2388], ["O", "8d", 0.1593, 0.5585, 0.2918]], "relaxed_in": "r²SCAN", "starting_structure": "a guess, made by putting other elements into another crystal's structure, and relaxing or resizing it with learned potentials"}, "values": {"r²SCAN_gap_without_the_coupling_eV": 4.4, "r²SCAN_gap_with_the_coupling_eV": 4.4, "valence_top_at": "Γ", "conduction_bottom_at": "Γ", "valence_spin_splitting_meV": 0, "valence_spin_splitting_coefficient_α_eV_Å": 0, "conduction_spin_splitting_meV": 0, "conduction_spin_splitting_coefficient_α_eV_Å": 0}, "ground_state": {"method": "r²SCAN", "program": "dft", "energy_above_hull_meV_per_atom": 0, "magnetic_order": "none"}, "notes_on_the_results": {"notes": ["Without the coupling, neither edge is a threefold level that lies clear of the other bands, so no split-off energy is given."]}, "run_times": {"this_property": ["r²SCAN+SOC single point with band energies (28 atoms, 24 k-points, with a search for the band edges over many further k-points): 32 s on 16 vCPUs (Intel Xeon)."]}}